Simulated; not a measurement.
{"formula": "ZrInAl2", "space_group": "I-4m2", "property": "relaxed structure and formation energy", "method": {"name": "r²SCAN", "program": "dft", "known_error": "On alloys and other crystals with few anions or none in our tests, it missed measured formation enthalpies by 0.05 eV per atom and volumes by 1.5% on average. Its competing phases and elements may have used any of our builds. Put on one zero, their energies agreed within 0.13 meV per atom in nine of ten, but about one magnetic run in fifty ended in another state."}, "notes": ["A learned potential took the relaxation's first steps, and DFT finished it. No distortion of lower symmetry was looked for, except any that an order of spins or orbitals brings, so the crystal may be unstable against one.", "The hull is built from a list of measured and predicted phases of these elements, in the same method. Most of those were relaxed by a learned potential and then loosely by DFT, which in a few left the potential's cell as it was.", "In our tests the cohesive energies of 22 transition metals missed by 0.4 eV per atom on average, and a compound carries its elements' errors in proportion.", "The states at the Fermi level are averaged over about 0.1 eV.", "A label such as Al1 counts that element's sites, in the structure's order.", "The formation energy is relative to ω-Zr (lower in r²SCAN than its usual form), tetragonal In and fcc Al.", "Our list of phases has no other structure of this formula, so none was compared."], "structure": {"cell": {"a": 4.034, "c": 9.333}, "sites": [["Zr", "2a", 0, 0, 0], ["In", "2c", 0, 0.5, 0.25], ["Al", "2b", 0, 0, 0.5], ["Al", "2d", 0, 0.5, 0.75]], "relaxed_in": "r²SCAN", "before_relaxation": {"source": "a calculated one from the Alexandria database", "space_group": "I-4m2", "cell": {"a": 4.053, "c": 9.382}, "sites": [["Zr", "2a", 0, 0, 0], ["In", "2c", 0, 0.5, 0.25], ["Al", "2b", 0, 0, 0.5], ["Al", "2d", 0, 0.5, 0.75]]}}, "values": {"formation_energy_eV_per_atom": -0.405, "energy_above_hull_meV_per_atom": 61, "cohesive_energy_eV_per_atom": 4.22, "band_gap_eV": 0.0, "states_at_fermi_level_per_eV_per_atom": 0.3, "unenhanced_sommerfeld_coefficient_mJ_per_K2_per_mol_of_atoms": 0.71, "density_g_per_cm3": 5.69, "volume_Å3_per_atom": 18.98, "magnetic_order": "none", "dimensions_of_bonding": 3, "is_polar": false, "nearest_neighbours_Å": {"In–Al": 2.85, "Zr–Al": 2.85}, "neighbours": {"Zr": "8 Al (4 at 2.85 and 4 at 3.08 Å) and 4 In at 3.08 Å [cuboctahedron]", "In": "8 Al (4 at 2.85 and 4 at 3.08 Å) and 4 Zr at 3.08 Å [cuboctahedron]", "Al1": "4 Zr at 2.85 Å, 4 In at 3.08 Å and 4 Al at 3.08 Å [cuboctahedron]", "Al2": "4 In at 2.85 Å, 4 Zr at 3.08 Å and 4 Al at 3.08 Å [cuboctahedron]"}, "lowest_mixture_of_other_formulas": [{"formula": "ZrAl2", "space_group": "P6_3/mmc", "share_of_atoms": 0.375, "formation_energy_eV_per_atom": -0.607, "structure_is_from": "the Materials Project"}, {"formula": "ZrAl3", "space_group": "I4/mmm", "share_of_atoms": 0.333, "formation_energy_eV_per_atom": -0.525, "structure_is_from": "the Materials Project"}, {"formula": "ZrIn6", "space_group": "P6_3/mmc", "share_of_atoms": 0.292, "formation_energy_eV_per_atom": -0.219, "structure_is_from": "our own calculations"}], "energy_above_that_mixture_meV_per_atom": 61}, "notes_on_the_results": {"notes": ["No lower state came from starting with parallel or opposed spins."]}, "run_times": {"relaxation_and_ground_state": ["The learned potential PET-MAD, first guess at the structure, which DFT may not use (4 atoms): 20 s on 4 vCPUs (Intel Xeon).", "r²SCAN single point, 8 runs: from 5 s (4 atoms, 400 k-points, light settings) to 14 s (8 atoms, 216 k-points, spin-polarised, light settings) on 4 vCPUs, summing to 67 s.", "r²SCAN single point (8 atoms, 256 k-points, spin-polarised, light settings): 6 s on 16 vCPUs (AMD EPYC).", "r²SCAN relaxation (4 atoms, 512 k-points, 5 steps): 12 s on 4 vCPUs (AMD EPYC).", "r²SCAN relaxation (4 atoms, 3,087 k-points, 5 steps): 9 s on 16 vCPUs (AMD EPYC).", "r²SCAN single point with band energies (4 atoms, 600 k-points, bands at 284 k-points): 16 s on 4 vCPUs (AMD EPYC).", "Together these used 12 vCPU-minutes."]}}